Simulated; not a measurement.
{"formula": "C34H20F4O2", "space_group": "P-1", "property": "refractive index and optical absorption", "method": {"name": "r²SCAN+rVV10 by independent particles, moved to HSE06's gap, without excitons, local fields, phonons or spin–orbit coupling", "program": "dft", "known_error": "In our tests on three crystals of molecules or rare-gas atoms the refractive index was 6 to 9% too high, partly because their relaxed cells are denser than the measured ones."}, "notes": ["Local fields, which are strong in a molecule or a molecular ion, would lower the index most along its bonds, and can halve the birefringence, though they hardly changed a carbonate's.", "The onsets rest on HSE06's gap, which is too narrow in such crystals, and leave out excitons, which lower a real edge and so take back much of that error, or reverse it. In our two tests, that gap lay 0.3 and 0.4 eV above the measured edge of absorption.", "Coordinates of k are in the reciprocal axes of the conventional cell."], "caution": "The crystal's structure or ground state is in some doubt; see the notes after the results.", "structure": {"cell": {"a": 6.023, "b": 9.164, "c": 11.481, "alpha": 65.84, "beta": 87.04, "gamma": 88.38}, "sites": [["C", "2i", 0.0204, 0.2217, 0.4009], ["C", "2i", 0.0277, 0.1363, 0.2262], ["C", "2i", 0.0413, 0.6028, 0.1497], ["C", "2i", 0.0735, 0.6801, 0.2306], ["C", "2i", 0.0808, 0.3432, 0.6614], ["C", "2i", 0.129, 0.2084, 0.2944], ["C", "2i", 0.128, 0.2941, 0.4747], ["C", "2i", 0.1854, 0.9222, 0.7349], ["C", "2i", 0.1968, 0.8365, 0.5649], ["C", "2i", 0.1973, 0.6126, 0.054], ["C", "2i", 0.2661, 0.7719, 0.21], ["C", "2i", 0.2703, 0.429, 0.6307], ["C", "2i", 0.3008, 0.9083, 0.6329], ["C", "2i", 0.3182, 0.3794, 0.441], ["C", "2i", 0.3863, 0.7023, 0.0385], ["C", "2i", 0.4038, 0.4537, 0.5174], ["C", "2i", 0.4232, 0.7838, 0.1136], ["H", "2i", 0.1042, 0.4703, 0.8362], ["H", "2i", 0.1118, 0.1247, 0.1448], ["H", "2i", 0.1768, 0.5498, 0.9935], ["H", "2i", 0.2849, 0.8244, 0.4847], ["H", "2i", 0.2958, 0.2535, 0.2642], ["H", "2i", 0.2959, 0.832, 0.2714], ["H", "2i", 0.3174, 0.4823, 0.6938], ["H", "2i", 0.3995, 0.3958, 0.3504], ["H", "2i", 0.4681, 0.9542, 0.6071], ["H", "2i", 0.4268, 0.1473, 0.9016], ["O", "2i", 0.0091, 0.2714, 0.586], ["F", "2i", 0.2836, 0.9966, 0.7985], ["F", "2i", 0.4596, 0.2906, 0.0537]], "relaxed_in": "r²SCAN+rVV10", "starting_structure": "a measured one from the Crystallography Open Database"}, "values": {"refractive_index_at_long_wavelengths": 2.17, "electronic_permittivity": 4.99, "refractive_index_at_589_nm": 2.13, "refractive_index_at_589_nm_by_polarisation": {"at 9° from a": 1.78, "at 45° from b": 2.3, "at 21° from c": 2.3}, "birefringence_at_long_wavelengths": 1.314, "birefringence_at_589_nm": 0.526, "abbe_number": null, "onset_of_direct_absorption_at_1_per_μm_eV": 1.59, "onset_above_band_gap_eV": 0.01, "onset_of_direct_absorption_at_10_per_μm_eV": 1.61, "direct_absorption_at_589_nm_per_μm": 20, "efficiency_of_an_ideal_solar_cell_0.5_μm_thick_by_direct_absorption_percent": 29.3}, "ground_state": {"method": "r²SCAN+rVV10", "program": "dft", "energy_above_hull_meV_per_atom": 255, "magnetic_order": "none"}, "notes_on_the_results": {"notes": ["Every transition is moved up by 0.43 eV, which makes the least direct gap 1.59 eV, as in HSE06. That is also its band gap, to within 0.02 eV.", "The transition across r²SCAN+rVV10's least direct gap, at the zone-boundary point k = (0, 0.5, 0.5), is allowed: its Kane energy 2|p|²/m is 1.32 eV, as a mean over polarisations.", "Some polarisation reaches 1 per μm at 1.59 eV, and at 2.84 eV all of them do, a spread of 1.25 eV. The first polarisation lies at 23° from a and the last at 46° from b, 67° apart. In between, the strongest absorption falls back to 0.63 per μm, at 2.55 eV.", "Up to 9 eV, the mean ε₂, smoothed by 0.1 eV, has 7 peaks, of which the lowest in energy and the most prominent are 7.2 at 1.7 eV, 3.8 at 3.9 eV, 4.1 at 4.8 eV and 3.2 at 5.7 eV.", "Light of 589 nm lies above the direct gap, so the index there is the real part of a complex one, which we haven't tested and which can change fast with the wavelength. The mean index doesn't rise from 656 nm to 486, where it is 2.24 and 1.15, so it has no Abbe number.", "The mean indices, the absorption, its onsets and the efficiency are from n and k averaged over the three principal polarisations, whose permittivities are the eigenvalues of the complex tensor. The electronic permittivity is the mean of those eigenvalues in the static limit, and so needn't be the mean index squared. At 589 nm the three polarisations have indices of 1.51, 2.29 and 2.59, and coefficients 4πk/λ of 1.9, 14 and 45 per μm. The principal polarisations aren't all linear here, so their indices differ from those of linear ones, which give the birefringence. The onsets that are given for single polarisations are for linear ones, which needn't be these. Where the polarisations differ much, a real film or powder can be far from their mean, depending on its grains' size and orientation.", "Sunlight (AM1.5G) offers 26.0 mA/cm² above the band gap of 1.58 eV, of which a film 500 nm thick on a mirror, with no reflection at its front, absorbs 24.7. With only the radiative loss of a perfect absorber with that gap, a film's efficiency would be 29.3%.", "At photon energies where a polarisation has a negative ε₁ and an ε₂ under 0.05, it reflects light and hardly absorbs it, so its k counts as zero in the absorption, the onsets and the efficiency.", "The remaining notes are on the crystal's structure and ground state.", "In our tests on crystals of molecules, so narrow a gap in r²SCAN+rVV10 was typically 25 to 40% narrower than HSE06's, which may itself be too narrow."]}, "run_times": {"this_property": ["HSE06 single point with band energies (60 atoms, 24 k-points, bands at 4 k-points): 49 s on 32 vCPUs (Intel Xeon).", "r²SCAN+rVV10 single point with independent-particle optics (60 atoms, 36 k-points, 18-point k-mesh for the optics, 240 bands, k·p interpolation between the k-points): 65 s on 16 vCPUs (Intel Xeon).", "r²SCAN+rVV10 single point with independent-particle optics (60 atoms, 36 k-points, 1 k-point for the optics, 72 empty bands): 36 s on 16 vCPUs (Intel Xeon).", "Together these used 53 vCPU-minutes."]}}